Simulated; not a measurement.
{"formula": "Ca8Pt2In", "space_group": "C2/m", "property": "optical response and colour of a metal", "method": {"name": "r²SCAN", "program": "dft", "known_error": "In our tests on 21 metals, its reflectance near 633 nm missed the measured one by 4 percentage points in the median, but by 19 to 28 in copper, TiN and AuAl₂, and in an earlier test by 38 in VN."}, "notes": ["The spectrum is that of independent particles, without local fields or spin–orbit coupling. The free electrons' damping isn't calculated, but taken as 0.1 eV. The transitions between bands are smeared by 0.1 eV, and their lifetimes, which would smooth peaks and dips, are left out.", "A reflectance is a flat surface's at normal incidence, and the colour is that of its mirror reflection in daylight. They and ε are means over polarisations. The film is free-standing and has that mean ε, and the sunlight is AM1.5G. The sphere is far smaller than the wavelength, and a value for a range is a mean over photon energy.", "The lowest plasmon is taken as the first energy at which ε₁ rises through zero with an ε₂ under 2, or under 5 if that zero is sharp. The strongest peak of energy loss can lie far higher. Over 8 eV ε₁ often grazes zero, so the plasmon can be many eV wide, and another zero could have counted. Its energy hasn't been tested against measurement."], "values": {"unscreened_plasma_energy_of_free_electrons_eV": 2.49, "least_unscreened_plasma_energy_over_polarisations_eV": 2.3, "polarisation_of_plasmon_and_onset": "in the direction in which the crystal conducts best", "lowest_plasmon_eV": 9.68, "interband_onset_eV": null, "reflectance_percent": {"450 nm": 51, "550 nm": 56, "633 nm": 62, "650 nm": 63}, "permittivity_at_633_nm": {"ε1": -7.8, "ε2": 11}, "interband_ε2": {"0.5 eV": 52, "0.75 eV": 39, "1 eV": 32, "1.25 eV": 25, "1.5 eV": 20, "2 eV": 10, "3 eV": 4.4, "5 eV": 4.4}, "plasmonic_quality_−ε1/ε2_at_633_nm": 0.73, "colour_CIELAB": {"L*": 81, "a*": 0, "b*": 7, "C*": 7}, "sunlight_absorbed_by_an_opaque_piece_percent": 40, "daylight_through_a_10_nm_film_percent": 43, "width_of_hyperbolic_range_eV": 0.0, "absorption_of_a_small_sphere_in_water_um2_per_um3": {"400 to 700 nm": 40, "700 to 1350 nm": 6.4}, "mean_interband_ε2_from_800_to_2500_nm": 32}, "structure": {"cell": {"a": 9.149, "b": 13.43, "c": 5.679, "beta": 103.34}, "sites": [["Ca", "4g", 0, 0.2461, 0], ["Ca", "4i", 0.3779, 0, 0.2014], ["Ca", "8j", 0.1932, 0.1335, 0.5784], ["Pt", "4h", 0, 0.3164, 0.5], ["In", "2a", 0, 0, 0]], "relaxed_in": "r²SCAN", "starting_structure": "a calculated one from the Alexandria database"}, "ground_state": {"method": "r²SCAN", "program": "dft", "energy_above_hull_meV_per_atom": 57, "magnetic_order": "none"}, "notes_on_the_results": {"notes": ["The free electrons' plasma energy is 2.49 eV (2.8 at 21° from a, 2.3 at 34° from c and 2.3 along b). The plasmon is given for light polarised in the direction in which the crystal conducts best. That polarisation's ε₁ first rises through zero at 3.72 eV, but with an ε₂ of 4.0 that is too damped to count as a plasmon. With such a loss a zero counts only if its width is under a fifth of its energy, and this one's width is 2.16 eV. The lowest zero that is sharp, or has little loss, is the plasmon at 9.68 eV.", "Up to 8 eV, the mean ε₂ of the transitions between bands has a local peak of 4.7 at 4.8 eV. For light polarised in the direction in which the crystal conducts best, the ε₂ of the transitions between bands is already over 1 at 0.3 eV, the lowest energy that is looked at, so no onset is given. A clear window, in which it stays under 1 just above the plasmon, is looked for only where the plasmon lies under 5 eV.", "At 633 nm, depending on the polarisation, the reflectance runs from 57 to 66%, a contrast of 9 points.", "The absorption of a small sphere of it in water has no strong, clear peak between 0.5 and 5 eV, but rises to 84 μm² per μm³ by 5 eV. The sphere's plasmon needs ε₁ near −3.5 and a small ε₂.", "From 3.55 eV to 4.91 eV, ε₁ is negative for one polarisation and positive for another, and that is the widest of several such stretches. But to count as hyperbolic it has to be larger in size than ε₂ in both, and no such range is 0.05 eV wide. Within that stretch it comes nearest at 3.99 eV, where ε is −1.0 + 3.9i nearly perpendicular to the ab plane and 1.0 + 4.0i at 6° from a."]}, "run_times": {"this_property": ["r²SCAN single point with independent-particle optics (11 atoms, 200 k-points, 100-point k-mesh for the optics, 208 bands, k·p interpolation between the k-points): 76 s on 16 vCPUs (AMD EPYC)."]}}